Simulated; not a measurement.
{"formula": "Ca5SeS4", "space_group": "C2/m", "property": "self-trapping of a carrier as a small polaron", "of": {"carrier": "electron"}, "method": {"name": "r²SCAN supercell at one k-point, searched from several distortions in PBEsol, with the carrier's self-interaction avoided by taking its energy from an orbital of the distorted, neutral cell and its forces from a run with a twentieth of it", "program": "VASP 6.6.1, with our DFT code for the permittivities", "known_error": "In 34 cases in oxides and halides, of which only three were free holes, it agreed with measurement on whether a carrier traps itself."}, "notes": ["A starting distortion around a single atom was calculated for Ca, and for no other element.", "Only a few of the crystal's bonds and sites were distorted, so a trap elsewhere isn't ruled out.", "The remaining notes are on the crystal's structure and ground state.", "The gap in r²SCAN is typically 20 to 30% too narrow, by our tests."], "structure": {"cell": {"a": 13.471, "b": 4.06, "c": 9.952, "beta": 119.5}, "sites": [["Ca", "2a", 0, 0, 0], ["Ca", "4i", 0.2022, 0, 0.805], ["Ca", "4i", 0.3968, 0, 0.6038], ["Se", "2c", 0, 0, 0.5], ["S", "4i", 0.2004, 0, 0.298], ["S", "4i", 0.4006, 0, 0.0993]], "relaxed_in": "r²SCAN", "starting_structure": "a calculated one from the Alexandria database"}, "values": {"trapping_energy_eV": 0.0}, "ground_state": {"method": "r²SCAN", "program": "our DFT code", "energy_above_hull_meV_per_atom": 6, "magnetic_order": "none"}, "notes_on_the_results": {"notes": ["The supercell has 50 atoms, and its images lie 10.0 Å apart. In that cell, at one mean-value k-point, away from Γ, VASP relaxed four starting distortions with PBEsol, in which none bound the electron, and then the likeliest of them with r²SCAN. In r²SCAN, at that k-point, the undistorted cell's lowest empty orbital is 91% on Ca and 6% on S, counting only what lies within spheres about the atoms, which would miss much of it if it is s-like.", "No self-trapped electron was found. From the likeliest starting structure it spread too far to count as localised in both functionals, even when the forces that it exerts on the atoms were artificially increased. So the trapping energy is given as 0. A large polaron, wider than the cell, isn't ruled out."]}, "run_times": {"this_property": ["Our DFT code, r²SCAN single point (10 atoms, 48 k-points): 5 s on 4 vCPUs (AMD EPYC).", "Our DFT code, r²SCAN DFPT Γ-point phonons, permittivity and Born charges with their ground state (10 atoms, 48 k-points, further k-points of its own for the field's response): 38 s on 16 vCPUs (AMD EPYC)."]}}